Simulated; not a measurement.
{"formula": "NiPtF6", "space_group": "R-3", "property": "band gap and magnetic moments under pressure", "method": {"name": "r²SCAN+U (U = 2.4 eV on Ni), from cells of slightly less and more volume with the shape and atoms relaxed, at 0 K", "program": "dft", "known_error": "In our tests of r²SCAN on nine mostly stiff crystals without moments, the gap's dE/d ln V was on average 1.0 eV from the measured one and its dE/dP 7 meV per GPa, though a soft crystal's error per GPa can be many times that, and those tests say nothing of a magnet's slopes."}, "notes": ["The slopes leave out spin–orbit coupling, which can change them.", "The remaining notes are on the crystal's structure and ground state.", "In our tests on five chlorides and bromides, the gap in r²SCAN with a U was up to 1.5 eV too narrow. We have tested no fluoride, whose gap may be several eV too narrow.", "With spin–orbit coupling a gap in r²SCAN+U is usually too narrow, so it needn't be nearer the real one than the gap without.", "r²SCAN+U can choose the wrong magnetic order, or give one to a crystal that really has none."], "structure": {"cell": {"a": 4.923, "c": 13.672}, "sites": [["Ni", "3a", 0, 0, 0], ["Pt", "3b", 0, 0, 0.5], ["F", "18f", 0.0062, 0.3499, 0.2492]], "relaxed_in": "r²SCAN+U (U = 2.4 eV on Ni)", "starting_structure": "a measured one from the Crystallography Open Database"}, "values": {"gap_slope_with_pressure_meV_per_GPa": 31.7, "gap_slope_with_log_volume_eV": -1.48, "least_direct_gap_slope_with_log_volume_eV": -1.52, "log_moment_slope_with_log_volume": -0.02, "hydrostatic_bulk_modulus_GPa": 46.7}, "ground_state": {"method": "r²SCAN+U", "program": "dft", "energy_above_hull_meV_per_atom": 0, "band_gap_eV": 2.78, "band_gap_with_spin_orbit_eV": 2.59, "magnetic_order": "ferromagnetic"}, "notes_on_the_results": {"notes": ["With 2% less and more volume (steps of 0.02 in ln V), and the shape and atoms relaxed, in the same magnetic order, the pressure changes by +1.01 and −0.86 GPa, which is a bulk modulus of 46.7 GPa. Each 1% of volume changes a by 0.48% and c by 0.04%.", "The r²SCAN+U gap changes by +28 meV when squeezed and by −31 meV when stretched, so dE/d ln V is −1.48 eV and dE/dP is 31.7 meV per GPa.", "The least direct gap changes by +30 meV when squeezed and by −31 meV when stretched, so its dE/d ln V is −1.52 eV and its dE/dP is 32.6 meV per GPa.", "The integral of the spin density's size, which is 0.26 μB per atom, changes by +0.03% when squeezed and by −0.05% when stretched, so d ln m/d ln V is −0.02. The net moment doesn't change."]}, "run_times": {"this_property": ["r²SCAN+U relaxation in a fixed cell, 7 runs (8 atoms, 432 k-points, spin-polarised): from 15 s (2 steps) to 70 s (3 steps) on 16 vCPUs, summing to 3.6 min.", "r²SCAN+U single point with band energies (8 atoms, 432 k-points, bands at 40 k-points, spin-polarised): 39 s on 4 vCPUs (AMD EPYC).", "r²SCAN+U single point with band energies, 2 runs (8 atoms, 432 k-points, bands at 40 k-points, spin-polarised): 8 to 17 s each on 16 vCPUs (AMD EPYC).", "Together these used 67 vCPU-minutes."]}}